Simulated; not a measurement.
{"step": "MoOF4* + SiH3* → MoOF3* + SiH3F*", "face": "Mo(110)", "about": "Part of a network of reactions for the thermal atomic layer deposition of Mo on itself. The slab was cut from the crystal at rev-vdW-DF2's lattice (a = 3.149 Å), and is 6.7 Å thick, with its lowest 50% of atoms held. In rev-vdW-DF2's tests of this slab with Cl, CO and an adatom, a finer k-mesh than the energies' moved an energy of adsorption by up to 0.03 eV (1.5%), a wider cell (where the site was the same) by 0.02 eV (0.8%), and more held layers by 0.02 eV (0.9%), where the percentages are of those energies' mean size. ", "method": "Plane-wave PAW DFT in our DFT code. rev-vdW-DF2 made the structures and vibrations, from starts that learned potentials proposed, and r²SCAN+rVV10, optB88-vdW and RPBE are single points on those structures. optB88-vdW is close kin to rev-vdW-DF2, so their agreement shows little, and RPBE has no dispersion, so it binds large fragments too weakly. A star marks what is adsorbed. Each fragment is alone in its cell on a clean face, where a film that grows is crowded and rough. Energies are electronic, with no zero-point energy unless they say so. The slab is Mo64, with its lowest 32 atoms held, in a cell of 1.12 nm² by 22.5 Å, with a dipole correction. Its k-mesh is 2×2 shifted for structures and 3×3 for energies, which are extrapolated from a Gaussian smearing of 0.2 eV. Each energy had a search for lower electronic states. rev-vdW-DF2's also tested for a magnet, and the other methods have spin only where it found one. Wavenumbers are with the slab held still, so by the reduced mass the stretch of a bond to one of its atoms is too low, by up to about half where that atom is much the lighter. Reactants and products are each at their lowest found, and apart, from runs that aren't among those timed here. For a metal complex that any cycle doses, a whole silane, H2, O2, O3 and N2O, that is only among the forms in which it lands from the gas. Atoms count as bonded within 1.22 times the sum of their covalent radii plus 0.1 Å, and hollows of different stacking aren't told apart.", "search": "The learned potential PET-MAD began 36 scans and 80 guesses with the bonds half made, and refined the lowest, which it also tried at 24 other places. Another learned potential climbed from 32 copies of the lowest tops. DFT tried 1 of the lowest paths, and a lower one may exist. Moves between sites and conformers are taken to be faster than the step. One calculator jumped between all these structures, which is the likely cause of any warning on its trajectory's energy.", "known_errors": ["Against 15 barriers of small molecules on Ru, Rh, Ir and NiAl, derived from measurements (three are those of functionals that match molecular beams, one of them RPBE), the mean absolute error was 0.41 eV (46% of the mean size) in rev-vdW-DF2, 0.50 (55%) in r²SCAN+rVV10, 0.35 (39%) in optB88-vdW and 0.16 (18%) in RPBE. On average rev-vdW-DF2 put the 7 from the gas 0.56 eV (77%) too low, the 5 splittings on the surface 0.29 eV (31%) too low and the 3 recombinations 0.28 eV (22%) too high. In rev-vdW-DF2, 29 differences between them of over 0.2 eV (0.87 on average) were 58% off, and 86% had the right sign. So rev-vdW-DF2 missed our pass mark (0.2 eV and 25%, with differences under 50% off and 85% right in sign). RPBE met it. Trends between faces are barely tested. No measured case had a halogen, a precursor or a large ligand, or was on Mo or a silicide.", "In all 26 whole reactions that were checked against tabulated enthalpies (of metal halides, carbonyls and RuO₄), all four methods put the way from the gaseous precursor to the film too far uphill, by a mean 1.6 to 1.9 eV a molecule (47% to 57% of the mean size). Their spread doesn't show this error, and how it's shared among the steps is unknown.", "A random 162 steps were searched again on PET-MAD alone, about three times as hard and from another seed. In rev-vdW-DF2 its top was over 0.1 eV lower (about 14% of a typical barrier) in 24, and that much higher in 11. Only 10 of the lower ones were converged saddles that lead to the products, and those were at most 0.5 eV lower.", "As a test of the program alone, VASP made r²SCAN+rVV10 single points on the same structures for 1099 steps of smaller fragments without spin. Its barriers differed from our DFT code's by a mean 0.004 eV (0.6% of their mean size), and by at most 0.03."], "outcome": "The top is a saddle that was converged on DFT's forces, with a negative curvature along its mode. DFT relaxations from its two sides gave the structures before and after it. Those could stop at 0.05 eV/Å, so either may be a shelf and no true minimum.", "top_above_the_reactants_eV": {"rev-vdW-DF2": 0.44, "r²SCAN+rVV10": 0.43, "optB88-vdW": 0.46, "RPBE": 0.51, "range": "0.08 eV, 17% of their mean size (0.03 eV without RPBE)"}, "reaction_energy_eV": {"rev-vdW-DF2": -0.78, "r²SCAN+rVV10": -0.73, "optB88-vdW": -0.73, "RPBE": -1.1, "range": "0.37 eV, 44% of their mean size (0.05 eV without RPBE)", "signs": "agree"}, "rates": {"about": "By transition-state theory, at kT/h over the highest in free energy of the top and the two sides, with no tunnelling, diffusion or count of equivalent paths. Where two fragments meet, a constant is per site, and is to be multiplied by both coverages. The adsorbate's atoms vibrate harmonically on a rigid slab, with imaginary modes and those under 50 cm⁻¹ raised to that, which understates the entropy of what is loosely bound.", "°C": [200, 300, 400], "forward": {"rev-vdW-DF2_zero_point_change_to_the_top_eV": -0.01, "rev-vdW-DF2_prefactor_over_the_top_at_300_°C_per_s": "5.1e+12", "log10_rate_constant_per_s": {"rev-vdW-DF2": [8.0, 8.9, 9.4], "r²SCAN+rVV10": [8.1, 8.9, 9.5], "optB88-vdW": [7.9, 8.7, 9.3], "RPBE": [7.3, 8.2, 8.9], "range": [0.8, 0.7, 0.6], "range_without_RPBE": [0.2, 0.2, 0.2]}}, "backward": {"rev-vdW-DF2_zero_point_change_to_the_top_eV": -0.03, "rev-vdW-DF2_prefactor_over_the_top_at_300_°C_per_s": "3.4e+12", "log10_rate_constant_per_s": {"rev-vdW-DF2": [-0.2, 2.0, 3.6], "r²SCAN+rVV10": [0.4, 2.5, 4.1], "optB88-vdW": [0.1, 2.3, 3.9], "RPBE": [-4.4, -1.4, 0.7], "range": [4.8, 3.9, 3.4], "range_without_RPBE": [0.6, 0.5, 0.5]}}}, "in_rev-vdW-DF2": {"apart": {"MoOF4*": "Mo to 4 Mo; F to 1 Mo (×3); O to 3 Mo", "SiH3*": "Si to 3 Mo; H to 1 Mo (×2)", "MoOF3*": "Mo to 4 Mo; F to 1 Mo (×2); O to 1 Mo", "SiH3F*": "Si to 3 Mo; H to 1 Mo (×3)"}, "along_the_path": {"before": {"eV_against_the_top_on_the_structures_mesh": -0.48, "parting_Mo1–F3_Å": 2.09, "forming_F3–Si7_Å": 3.23, "bonded": "Mo to 4 Mo; F to 1 Mo (×3); O to 3 Mo; Si to 3 Mo; H to 1 Mo (×2)"}, "top": {"eV_against_the_top_on_the_structures_mesh": 0.0, "parting_Mo1–F3_Å": 2.36, "forming_F3–Si7_Å": 2.0, "bonded": "Mo to 4 Mo; F to 1 Mo (×3); O to 3 Mo; Si to 4 Mo; H to 1 Mo (×2)"}, "after": {"eV_against_the_top_on_the_structures_mesh": -1.02, "parting_Mo1–F3_Å": 5.25, "forming_F3–Si7_Å": 1.61, "bonded": "Mo to 4 Mo; F to 1 Mo (×2); O to 2 Mo; Si to 3 Mo; H to 1 Mo (×3)"}}, "at_the_top": {"bonds_to_the_slab_Å": {"Mo1–Mo(s)": [2.58, 2.85, 2.89, 3.02], "F3–Mo(s)": [2.28], "F4–Mo(s)": [2.15], "F5–Mo(s)": [2.22], "O6–Mo(s)": [2.06, 2.07, 2.23], "Si7–Mo(s)": [2.49, 2.52, 2.86, 3.13], "H9–Mo(s)": [1.83], "H10–Mo(s)": [1.82]}, "own_bonds_Å": {"Mo1–F2": 1.89, "Mo1–F3": 2.36, "Mo1–F4": 2.02, "Mo1–F5": 2.03, "Mo1–O6": 2.14, "F3–Si7": 2.0, "Si7–H8": 1.49, "Si7–H9": 1.75, "Si7–H10": 1.76}, "bader_charge_e": -2.36, "bader_charges_e": {"Mo1": 1.56, "F2": -0.61, "F3": -0.79, "F4": -0.67, "F5": -0.66, "O6": -1.08, "Si7": 1.47}, "work_function_eV": {"clean": 4.84, "with_it": 5.0}, "d_band_centre_of_the_bonded_atoms_when_clean_eV": -0.21, "largest_move_of_a_slab_atom_Å": 0.22, "wavenumbers_cm-1": "194i 63 99 111 135 148 163 192 204 210 219 253 290 307 334 338 355 397 415 444 461 507 607 662 666 902 980 1539 1548 2174", "structure_Å": "Mo1 0.00 0.00 2.14; F2 -1.35 -0.84 3.14; F3 -1.70 1.63 2.33; F4 0.99 1.75 2.22; F5 1.94 -0.53 2.40; O6 0.29 -1.98 1.36; Si7 -3.34 2.71 1.98; H8 -3.61 2.90 3.43; H9 -2.20 4.02 1.83; H10 -4.14 1.16 1.82; Mo(s) -1.60 1.50 0.06; Mo(s) -0.90 -1.02 -0.05; Mo(s) 1.07 1.66 0.08; Mo(s) 1.93 -0.98 0.22; Mo(s) 0.13 -3.58 0.08; Mo(s) -2.62 4.17 0.06; Mo(s) -4.42 1.55 0.06; Mo(s) -5.34 4.15 0.05"}}, "run_times": ["a search for a fragment's poses with the learned potential PET-MAD (70 atoms): 1,180 s on 16 vCPUs (AMD EPYC).", "a search for a step's saddles with the learned potential PET-MAD (74 atoms): 1,624 s on 16 vCPUs (AMD EPYC).", "rev-vdW-DF2 search for a saddle and its ends in our DFT code, with the learned potential PET-MAD choosing the steps (74 atoms): 708 s on 16 vCPUs (AMD EPYC).", "rev-vdW-DF2 relaxation of a slab in our DFT code (64 atoms): 29 s on 16 vCPUs (AMD EPYC).", "rev-vdW-DF2 single point on a slab in our DFT code, with a search for lower electronic states, 3 runs (64 to 74 atoms): 19 to 447 s each on 16 vCPUs (AMD EPYC).", "r²SCAN+rVV10 single point on a slab in our DFT code, with a search for lower electronic states, 2 runs (64 to 74 atoms): 123 to 236 s each on 16 vCPUs (AMD EPYC).", "optB88-vdW single point on a slab in our DFT code, with a search for lower electronic states, 2 runs (64 to 74 atoms): 37 to 61 s each on 16 vCPUs (AMD EPYC).", "RPBE single point on a slab in our DFT code, with a search for lower electronic states, 2 runs (64 to 74 atoms): 32 to 50 s each on 16 vCPUs (AMD EPYC).", "searches for saddles and their ends with a learned potential, and not DFT (74 atoms): 21 s on one shared H100.", "rev-vdW-DF2 force constants of an adsorbate by finite differences in our DFT code, 2 runs (74 atoms): 433 to 485 s each on 16 vCPUs (AMD EPYC)."]}